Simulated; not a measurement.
{"formula": "PtS2", "space_group": "P-3m1", "property": "the optical frequencies, with the atoms that move in each", "method": {"name": "lattice dynamics at Γ, starting from the crystal as relaxed in vdW-DF2", "program": "VASP 6.6.1", "run_in": "vdW-DF2", "as_run": ["VASP calculated the vibrations at Γ from displacements in vdW-DF2, for the relaxed crystal."], "in_general": "The harmonic frequencies at the zone centre of the primitive cell are calculated in the ground state's own method and magnetic order, for a metal or an insulator. They leave out the longitudinal shift, anharmonicity and the rest of the zone, so they can't show that a crystal is stable. Against 15 or more crystals' measurements, r²SCAN's and HSE06's highest frequency was typically 2 or 3% off, more if soft. Our DFT code gives the force constants, or VASP the forces on displaced atoms, from which our own scripts take them. The scripts impose the crystal's symmetry and the acoustic sum rule, and find the modes."}, "notes": ["VASP calculated the vibrations at Γ from displacements in vdW-DF2, for the relaxed crystal."], "structure": {"cell": {"a": 3.677, "c": 5.478}, "sites": [["Pt", "1a", 0, 0, 0], ["S", "2d", "1/3", "2/3", 0.2332]], "relaxed_in": "vdW-DF2", "starting_structure": "a measured one from the Crystallography Open Database"}, "values": {"lowest_optical_vibration_at_Γ_in_cm⁻¹": 253, "highest_vibration_at_Γ_without_the_longitudinal_shift_in_cm⁻¹": 302}, "notes_on_the_results": {"notes": ["Optical vibrations at Γ in cm⁻¹, each with the element that has the largest share of its kinetic energy: 253 (×2, 100% S), 266 (×2, 75% S), 293 (75% S), 302 (100% S). In a polar crystal these are the transverse frequencies.", "Each element's frequency in cm⁻¹, if one of its atoms moved in every primitive cell, all in step, with the other atoms held, as a root mean square over sites and directions: Pt 137 and S 255. That leaves out the forces between an atom and its own copies, the nearest 3.7 Å away, so an atom that moved alone could be far faster. The root mean square of all the frequencies at Γ, with the three acoustic ones as zero, is 223 cm⁻¹."]}, "run_times": {"this_calculation": ["VASP, vdW-DF2 forces in one displaced cell for Γ phonons, 3 runs (3 atoms, 450 k-points): 39 to 60 s each on 16 vCPUs, summing to 2.5 min."]}}